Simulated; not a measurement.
{"formula": "Zn2Te3O8", "space_group": "C2/c", "property": "relaxed structure and ground state", "method": {"name": "r²SCAN", "program": "dft", "spin_orbit_shift_from": {"band gap": "r²SCAN+SOC", "formation energy": "r²SCAN+SOC"}, "in_general": "The crystal is relaxed with density functional theory in a plane-wave PAW code, using r²SCAN, a meta-GGA functional, with spin. DFT starts from a learned potential's guess (PET-MAD or PET-OMat) where that lies near the starting structure, and from the starting structure too where the guess goes far. A few collinear magnetic orders are tried wherever a moment survives, and the relaxation keeps the starting symmetry unless such an order lowers it. All this is at 0 K, for perfectly ordered crystals, without zero-point energy, spin–orbit coupling, a Hubbard U or long-range dispersion forces."}, "structure": {"cell": {"a": 12.696, "b": 5.192, "c": 11.833, "beta": 99.71}, "sites": [["Zn", "8f", 0.2275, 0.2197, 0.3427], ["Te", "4e", 0, 0.8664, 0.25], ["Te", "8f", 0.1368, 0.2035, 0.0534], ["O", "8f", 0.0815, 0.0908, 0.3545], ["O", "8f", 0.1133, 0.1037, 0.6411], ["O", "8f", 0.1971, 0.388, 0.1863], ["O", "8f", 0.2355, 0.5179, 0.4624]], "relaxed_in": "r²SCAN", "starting_structure": "a measured one from the Crystallography Open Database", "before_relaxation": {"space_group": "C2/c", "cell": {"a": 12.71, "b": 5.21, "c": 11.82, "beta": 100}, "sites": [["Zn", "8f", 0.228, 0.2112, 0.3455], ["Te", "4e", 0, 0.8615, 0.25], ["Te", "8f", 0.1368, 0.196, 0.0544], ["O", "8f", 0.0788, 0.072, 0.356], ["O", "8f", 0.112, 0.12, 0.638], ["O", "8f", 0.197, 0.376, 0.1883], ["O", "8f", 0.239, 0.5, 0.465]]}}, "values": {"volume_Å3_per_atom": 14.79, "density_g_per_cm3": 5.54, "formation_energy_eV_per_atom": -1.279, "cohesive_energy_eV_per_atom": 3.78, "band_gap_eV": 3.89, "least_direct_gap_eV": 3.89, "formation_energy_with_spin_orbit_eV_per_atom": -1.267, "band_gap_with_spin_orbit_eV": 3.86, "magnetic_order": "none"}, "measured": ["Measured at an unlisted temperature: a = 12.710 Å, b = 5.210 Å, c = 11.820 Å and β = 100.00° (Naturwissenschaften 53, 273, 1966; COD 1528555). The relaxed volume is 0.3% smaller. In the measured cell, the relaxed fractional coordinates put every atom within 0.11 Å of its measured place."], "notes_on_the_results": {"notes": ["Relaxed Zn₂Te₃O₈: space group C2/c, 26 atoms in the primitive cell, 14.79 Å³ per atom, 5.54 g/cm³", "Neighbours: Zn has 6 O (5 at 2.00 to 2.20 and 1 at 2.59 Å) [ZnO₆ octahedron, uneven bonds, angles 72 to 106°; 1 more O at 3.07 Å]. Te1 has 4 O (2 at 1.88 and 2 at 2.09 Å). Te2 has 4 O (3 at 1.89 to 1.95 and 1 at 2.30 Å). O1 has 1 Te at 1.88 Å and 1 Zn at 2.00 Å (Te–O–Zn 125°). O2 has 2 Te at 1.95 and 2.09 Å and 1 Zn at 2.20 Å. O3 has 1 Te at 1.89 Å and 2 Zn at 2.02 and 2.03 Å. O4 has 2 Te at 1.92 and 2.30 Å and 2 Zn at 2.09 and 2.59 Å. The shortest Zn–Zn distance is 3.51 Å.", "Formation energy: −1.279 eV per atom, from hcp Zn (space group P6_3/mmc), trigonal Te (space group P3_121) and O₂ molecules.", "Magnetism: no moments survive from a start with parallel spins.", "Band gap (r²SCAN): 3.89 eV, direct, at a point near k = (0.7, 0.39, −0.35). The valence bands are as high at a point near k = (0.75, 0.31, −0.17), to within 0.01 eV. Here k is in the reciprocal axes of the conventional cell.", "Band gap in r²SCAN, with spin–orbit coupling: 3.86 eV, against 3.89 eV without it. With it the gap is direct, or nearly so.", "In r²SCAN the coupling raises the formation energy by 0.012 eV per atom, to −1.267."]}, "run_times": {"this_calculation": ["r²SCAN single point, 3 runs (26 atoms): from 18 s (24 k-points, spin-polarised) to 49 s (98 k-points) on 4 vCPUs, summing to 90 s.", "r²SCAN relaxation (26 atoms, 24 k-points, 9 steps): 37 s on 4 vCPUs (Intel Xeon 6975P-C).", "r²SCAN single point with band energies, 3 runs (26 atoms, 24 k-points): from 17 s (bands at 15 k-points) to 33 s (bands at 81 k-points) on 16 vCPUs, summing to 73 s.", "r²SCAN+SOC single point with band energies (26 atoms, 24 k-points, bands at 13 k-points): 16 s on 16 vCPUs (Intel Xeon).", "Together these used 32 vCPU-minutes."]}}